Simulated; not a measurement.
{"formula": "Na2CaMg(PO4)2", "space_group": "P2_1/c", "property": "effective masses", "method": {"name": "r²SCAN without spin–orbit coupling or phonons, as the bare bands' conductivity masses, averaged over each edge's carriers at 300 K", "program": "The DFT code and BoltzTraP2 26.3.1", "known_error": "We have no test on bands as narrow as its holes', whose masses depend strongly on the functional, and whose real carriers often hop as small polarons, while in our tests the electrons' masses of 12 semiconductors were 8% off HSE06's."}, "notes": ["A carrier's mass is the harmonic mean over directions.", "The distance to the next band is the least at one k-point, among the states within 0.1 eV of the edge.", "Coordinates of k are in the reciprocal axes of the conventional cell.", "The remaining notes are on the crystal's structure and ground state.", "The gap in r²SCAN is typically 20 to 30% too narrow, by our tests."], "values": {"electron_mass_mₑ": 0.49, "electron_masses_by_direction_mₑ": {"at 15° from the normal to the ab plane": 0.48, "along b": 0.49, "at 15° from a": 0.51}, "electron_density_of_states_mass_mₑ": 0.49, "effective_density_of_conduction_states_at_300_K_per_cm3": 8.5e+18, "conduction_bottom_at": "Γ", "distance_to_the_next_conduction_band_eV": 0.79, "hole_mass_mₑ": 17, "hole_masses_by_direction_mₑ": {"normal to the bc plane": 9.4, "along b": 19, "along c": 49}, "hole_density_of_states_mass_mₑ": 21, "effective_density_of_valence_states_at_300_K_per_cm3": 2.4e+21, "valence_top_at": "near k = (0.41, 0.4, 0.16)", "distance_to_the_next_valence_band_eV": 0.0}, "structure": {"cell": {"a": 9.085, "b": 5.184, "c": 13.395, "beta": 91.21}, "sites": [["Na", "4e", 0.0785, 0.2174, 0.387], ["Na", "4e", 0.4124, 0.219, 0.0861], ["Ca", "4e", 0.2784, 0.6843, 0.2512], ["Mg", "4e", 0.2441, 0.7392, 0.996], ["P", "4e", 0.0884, 0.2236, 0.1254], ["P", "4e", 0.4221, 0.2287, 0.3646], ["O", "4e", 0.0768, 0.6851, 0.399], ["O", "4e", 0.1084, 0.1529, 0.7281], ["O", "4e", 0.1561, 0.0952, 0.5478], ["O", "4e", 0.1677, 0.543, 0.6197], ["O", "4e", 0.3259, 0.5121, 0.8792], ["O", "4e", 0.3546, 0.0381, 0.9195], ["O", "4e", 0.4352, 0.203, 0.7544], ["O", "4e", 0.4223, 0.6791, 0.0904]], "relaxed_in": "r²SCAN", "starting_structure": "a measured one from the Crystallography Open Database"}, "ground_state": {"method": "r²SCAN", "program": "dft", "energy_above_hull_meV_per_atom": 0, "magnetic_order": "none"}, "notes_on_the_results": {"notes": ["The valence band comes within 0.02 eV of its top at Γ too."]}, "run_times": {"this_property": ["r²SCAN single point with band energies, 7 runs (56 atoms, 16 k-points): from 8 s (bands at 1 k-point) to 2.8 min (bands at 320 k-points) on 16 vCPUs (AMD EPYC), summing to 8.3 min.", "BoltzTraP2, band interpolation and Boltzmann transport (56 atoms, 18 bands, 428 irreducible k-points): 18 s on 4 vCPUs (AMD EPYC).", "Together these used 2.2 vCPU-hours."]}}